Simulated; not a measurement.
{"formula": "Y6SbP4", "space_group": "Cmcm", "property": "Mössbauer parameters", "of": {"nucleus": "121Sb"}, "method": {"name": "r²SCAN", "program": "dft", "known_error": "These runs use the DFT code's usual PAW data, as the ground state did."}, "notes": ["The parameters are for atoms at rest. Velocities are for the γ ray of 37.13 keV. The coupling is eQVzz, for the ground level's tabulated quadrupole moment Q of −543 mb (Stone, IAEA, INDC(NDS)-0833, 2021).", "The hyperfine field rests on the calculated magnetic order, leaves out its orbital and dipolar parts, and isn't given as a value. At Sb in Pd₂MnSb it was 15% too large (Phys. Rev. C 13, OSTI 7362589).", "Spin–orbit coupling is left out, which can move the gradients at and beside Sb. In our tests it moved some heavy elements' by next to nothing, and Bi's in Bi₂Se₃ by over half.", "The gradients are those of the magnetic state, whose order, uneven filling of the orbitals or slight distortion can give a site a gradient or an asymmetry that the structure's symmetry forbids."], "caution": "The crystal's structure or ground state is in some doubt; see the notes after the results.", "values": {"sites": {"Sb": {"isomer_shift_mm_per_s": 1.54, "quadrupole_coupling_mm_per_s": 5.08, "Vzz_1e21_V_per_m2": -11.6, "asymmetry": 0.75, "Vzz_axis": "along a", "contact_hyperfine_field_T": null}}}, "structure": {"cell": {"a": 4.064, "b": 13.244, "c": 20.356}, "sites": [["Y", "4a", 0, 0, 0], ["Y", "4c", 0, 0.1657, 0.25], ["Y", "8f", 0, 0.2723, 0.581], ["Y", "8f", 0, 0.4613, 0.1588], ["Sb", "4c", 0, 0.8381, 0.25], ["P", "8f", 0, 0.0936, 0.1248], ["P", "8f", 0, 0.3629, 0.0421]], "relaxed_in": "r²SCAN", "starting_structure": "a calculated one from the Alexandria database"}, "ground_state": {"method": "r²SCAN", "program": "dft", "energy_above_hull_meV_per_atom": 0, "magnetic_order": "antiferromagnetic"}, "notes_on_the_results": {"notes": ["At Sb the calculation gives a contact hyperfine field of size 0.1 T.", "By Löwdin's projections in the DFT code, Sb's valence shell holds 1.53 s and 4.03 p electrons, of which the p orbital along the axis of Vzz holds 1.37 electrons, and the two across it 1.33 each on average. These counts move charge from anions to cations, so they compare only between sites with like neighbours, and to about 0.03 electron. In our tests an imbalance of under 0.2 electron followed the gradient poorly. In a few test crystals an s electron was worth about −19 mm/s of shift, and a p electron +1.", "The isomer shift is against InSb, from the density at the nucleus by a straight line that is fitted to the measured shifts of 16 sites. How well it ranks similar crystals hasn't been tested.", "The remaining notes are on the crystal's structure and ground state.", "DFT often gives a metal weak moments that the real one lacks, so this one's may not be real."]}, "run_times": {"this_property": ["r²SCAN single point with electric field gradients (44 atoms, 96 k-points, spin-polarised): 9.0 min on 16 vCPUs (Intel Xeon).", "r²SCAN single point with electric field gradients on a coarser k-mesh as a check (44 atoms, 60 k-points, spin-polarised): 2.2 min on 16 vCPUs (Intel Xeon).", "r²SCAN single point, 2 runs (44 atoms, 80 k-points, spin-polarised): 3.0 to 3.5 min each on 16 vCPUs (AMD EPYC).", "Together these used 4.7 vCPU-hours."]}}